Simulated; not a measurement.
{"formula": "PaReAl2", "space_group": "P2_1/m", "property": "Bader charges", "method": {"name": "r²SCAN, with Bader's analysis of the density", "program": "our DFT code", "known_error": "In our tests on over 100 crystals, our DFT code's and VASP's mean charges of an element differed by 0.01 e in the median, and by about 0.3 e at most, in perchlorates, where our DFT code's match a calculation with all the electrons."}, "notes": ["A Bader charge is not an oxidation state: in a salt it's usually smaller, and in an alloy it also counts how the atoms share the space.", "Our own script averages the atoms' charges, and gives any maximum of the density on a bond between two like atoms of a non-metal or metalloid to those atoms.", "Electrons between the atoms, as in an electride, count as an atom's unless the density has a maximum there.", "The values leave out spin–orbit coupling.", "The remaining notes are on the crystal's structure and ground state.", "Few compounds of Pa have been made, so a missing competing phase is likelier than usual.", "DFT can miss strong correlation in the 5f bands of protactinium, so the real states at the Fermi level may be quite different."], "values": {"mean_charges_e": {"Pa": 1.2, "Re": -3.32, "Al": 1.06}, "mean_basin_volumes_Å3": {"Pa": 21.8, "Re": 31.3, "Al": 10.9}}, "structure": {"cell": {"a": 4.453, "b": 6.977, "c": 5.067, "beta": 107.89}, "sites": [["Pa", "2e", 0.0333, 0.25, 0.1514], ["Re", "2e", 0.863, 0.25, 0.61], ["Al", "4f", 0.401, 0.0561, 0.7195]], "relaxed_in": "r²SCAN", "starting_structure": "a calculated one from the Open Quantum Materials Database"}, "ground_state": {"method": "r²SCAN", "program": "our DFT code", "energy_above_hull_meV_per_atom": 6, "magnetic_order": "none"}, "run_times": {"this_property": ["Our DFT code, r²SCAN single point with Bader charges (8 atoms, 600 k-points): 31 s on 16 vCPUs (Intel Xeon)."]}}